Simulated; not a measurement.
{"formula": "Cd3BeO4", "space_group": "Pmn2_1", "property": "Seebeck coefficient against doping and temperature", "of": {"carriers": "electrons"}, "method": {"name": "Boltzmann equation at a constant relaxation time, on r²SCAN's bands with spin–orbit coupling", "program": "The DFT code and BoltzTraP2 26.3.1", "known_error": "In our tests on 18 doped crystals with gaps under 1 eV in r²SCAN, it missed 76 measured coefficients by 24 μV/K in the median, and nine in ten by under 100."}, "notes": ["BoltzTraP2 interpolated the bands from 95 k-points that symmetry leaves distinct, and misses further points near the edges by about 3 meV.", "Each mass is that of one parabolic band with as many electrons and the same conductivity or Seebeck coefficient. Those are of the electrons alone, and count the undoped crystal's own among them.", "The values without an axis are for grains of all orientations side by side.", "While one sign of carrier conducts, the coefficient depends on how the relaxation time changes with energy, and not on its length. The second set of values has scattering in proportion to the density of states, which in doped crystals missed measurements by more, nearly always falling short, and sometimes had the wrong sign.", "The highest power factor is sought among the dopings of 10¹⁷ to 10²¹ per cm³ that give the coefficient the carriers' own sign, and leave the Fermi level within 0.5 eV of the gap.", "Doping only moves the Fermi level in the static crystal's bands, which is crude at 10²¹ per cm³. Phonon drag and polarons are left out, and whether the crystal can be so doped or so heated isn't calculated.", "The remaining notes are on the crystal's structure and ground state.", "The gap of an oxide of Zn, Cd, In or tetravalent Sn in r²SCAN is often half the real one."], "caution": "Some of these results are doubtful; see the notes after them.", "values": {"net_doping_per_cm3": [1e+18, 1e+19, 1e+20, 1e+21], "seebeck_coefficient_microvolt_per_K": {"300 K": [-285, -116, -33, null], "600 K": [-379, -193, -66, null], "900 K": [-413, -246, -97, null]}, "seebeck_coefficient_with_scattering_by_density_of_states_microvolt_per_K": {"300 K": [-232, -75, -12, null], "600 K": [-320, -138, -27, null], "900 K": [-361, -184, -45, null]}, "seebeck_coefficient_by_axis_microvolt_per_K": {"a": {"300 K": [-285, -116, -33, null], "600 K": [-378, -192, -65, null], "900 K": [-409, -245, -96, null]}, "b": {"300 K": [-285, -116, -33, null], "600 K": [-379, -193, -66, null], "900 K": [-413, -246, -97, null]}, "c": {"300 K": [-285, -117, -33, null], "600 K": [-379, -193, -66, null], "900 K": [-416, -246, -97, null]}}, "conductivity_over_relaxation_time_1e18_per_ohm_m_s": {"300 K": [0.13, 1.3, 9.5, null], "600 K": [0.12, 1.2, 9.3, null], "900 K": [0.13, 1.1, 9.0, null]}, "conductivity_over_relaxation_time_by_axis_1e18_per_ohm_m_s": {"a": {"300 K": [0.14, 1.3, 9.8, null], "600 K": [0.13, 1.2, 9.6, null], "900 K": [0.14, 1.1, 9.3, null]}, "b": {"300 K": [0.13, 1.3, 9.5, null], "600 K": [0.12, 1.2, 9.3, null], "900 K": [0.13, 1.1, 9.1, null]}, "c": {"300 K": [0.13, 1.2, 9.2, null], "600 K": [0.12, 1.1, 9.0, null], "900 K": [0.13, 1.1, 8.7, null]}}, "undoped_seebeck_coefficient_microvolt_per_K": {"600 K": -619, "900 K": -426}, "undoped_seebeck_coefficient_with_scattering_by_density_of_states_microvolt_per_K": {"600 K": -701, "900 K": -444}, "undoped_seebeck_coefficient_by_axis_microvolt_per_K": {"a": {"600 K": -567, "900 K": -406}, "b": {"600 K": -632, "900 K": -427}, "c": {"600 K": -667, "900 K": -447}}, "undoped_conductivity_over_relaxation_time_1e18_per_ohm_m_s": {"600 K": 0.0015, "900 K": 0.051}, "undoped_conductivity_over_relaxation_time_by_axis_1e18_per_ohm_m_s": {"a": {"600 K": 0.0016, "900 K": 0.054}, "b": {"600 K": 0.0015, "900 K": 0.051}, "c": {"600 K": 0.0014, "900 K": 0.049}}, "undoped_carriers_of_each_sign_per_cm3": {"600 K": 1.1e+16, "900 K": 4.3e+17}, "fermi_level_above_the_conduction_band_bottom_eV": {"300 K": [-0.02, 0.08, 0.32, null], "600 K": [-0.1, 0.04, 0.31, null], "900 K": [-0.19, 0.0, 0.3, null]}, "conductivity_mass_in_electron_masses": {"300 K": [0.21, 0.22, 0.3, null], "600 K": [0.23, 0.24, 0.3, null], "900 K": [0.25, 0.26, 0.31, null]}, "seebeck_mass_in_electron_masses": {"300 K": [0.19, 0.2, 0.24, null], "600 K": [0.2, 0.21, 0.24, null], "900 K": [0.22, 0.22, 0.25, null]}, "highest_power_factor_over_relaxation_time_1e10_W_per_m_K2_s": {"300 K": 1.7, "600 K": 4.8, "900 K": 8.7}, "doping_at_that_power_factor_per_cm3": {"300 K": 8e+18, "600 K": 2e+19, "900 K": 5e+19}, "seebeck_coefficient_at_that_power_factor_microvolt_per_K": {"300 K": -133, "600 K": -133, "900 K": -131}, "gap_of_these_bands_eV": 0.86}, "structure": {"cell": {"a": 6.666, "b": 5.839, "c": 5.415}, "sites": [["Cd", "2a", 0, 0.1474, 0], ["Cd", "4b", 0.2449, 0.3259, 0.4961], ["Be", "2a", 0, 0.8228, 0.4931], ["O", "2a", 0, 0.0914, 0.5959], ["O", "2a", 0, 0.818, 0.1909], ["O", "4b", 0.2081, 0.6884, 0.5922]], "relaxed_in": "r²SCAN", "starting_structure": "a calculated one from the Alexandria database"}, "ground_state": {"method": "r²SCAN", "program": "dft", "energy_above_hull_meV_per_atom": 107, "magnetic_order": "none"}, "notes_on_the_results": {"notes": ["The undoped crystal's own electrons and holes change the coefficient by 10 μV/K or more up to 10¹⁸ per cm³ at 900 K, and the second set's often at heavier doping and lower temperature too. Those values hang on the gap, and on giving electrons and holes the same relaxation time. r²SCAN usually makes a gap too narrow. HSE06 gives these bands a gap of 1.84 eV.", "The bands have a gap of 0.86 eV, against a gap of 0.86 eV without spin–orbit coupling.", "Within 0.3 eV of their bottom, the conduction bands have minima at Γ (one valley).", "The undoped values hang on the gap, and the coefficient above all on the assumption that electrons and holes have the same relaxation time. At 600 K they hold only for a perfect crystal, since a real one's defects can outnumber so few carriers. At 300 K the gap is too wide for the sums to give them.", "A null Seebeck coefficient at one doping is where the Fermi level would lie over 0.5 eV beyond the gap, which wasn't calculated."]}, "run_times": {"this_property": ["r²SCAN+SOC single point with band energies, 3 runs (16 atoms, 96 k-points): from 25 s (bands at 41 k-points) to 34 s (bands at 45 k-points) on 16 vCPUs (AMD EPYC), summing to 85 s.", "BoltzTraP2, band interpolation and Boltzmann transport (16 atoms, 22 bands, 95 irreducible k-points): 8 s on 4 vCPUs (AMD EPYC).", "BoltzTraP2, band interpolation and search for valleys (16 atoms, 22 bands, 95 irreducible k-points): 4 s on 4 vCPUs (AMD EPYC).", "Together these used 23 vCPU-minutes."]}}